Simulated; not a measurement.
{"what": "The least recoil energy that knocks Hf off a surface, as in sputtering and in the ion step of plasma atomic layer etching", "surface": "bare amorphous HfO₂, then modified (O replaced by 2 Br: 6 in the cell, or 5.0 per nm²)", "kick": "It's given to the Hf atom, along the outward normal.", "series": "Other records change the material, its ending, the modifier, its coverage, the kicked atoms or the angle.", "method": "Born–Oppenheimer molecular dynamics in plane-wave PAW DFT, with r²SCAN in VASP, a cutoff of 400 eV and no dipole correction. It has Γ alone, Gaussian smearing of 0.08 eV, whose free energy it follows, and the PAW files Br, H, Hf_pv and O.", "search": "The kicked atoms are given one common velocity, and the rest start still, at 0 K. Velocity Verlet moves them on VASP's forces, with no thermostat and a time step that keeps each move under about 0.1 Å. As bonds stretch, the electrons are solved again from spin-polarised starts, and a lower state is taken. A trial near the threshold then goes back to about where that state became the lower. The energy that it still gains is added to the outward motion of the kicked atoms and their ligands. A trial ends once the leading atom has turned back, or has come clear, with whatever it carries, by 2.5 Å more than the covalent radii's sum and at least 4 Å, or by 0.8 Å less once it's over the whole slab and pulled by under 0.2 eV/Å. One that does neither in 1.6 ps or 700 steps, or that nears the slab's next image, counts as not leaving. One that is clear counts as leaving if it has energy to spare. That is its kinetic energy along the normal, less the binding that remains and the numerical drift of the total energy, of which a hot molecule, or one with atoms that weren't kicked, is charged only its rise's share. The binding comes from the slab and the fragment calculated apart, each neutral and as it stands. Kicks are tried until one that takes it off and one that doesn't lie within 6%. That assumes that a stronger kick never does less, which can fail where the atom runs into others or can take them with it.", "limits": "This is one site and one direction, and counts only the first flight. What leaves is taken to be neutral, and the electrons stay in their lowest state that was found. Their total spin is free to change, which a real flight may be too quick for, and would then cost more. There are no vibrations, which would spread the threshold, and no spin–orbit coupling, which would lower it for a heavy open-shell atom. It isn't the ion energy at which sputtering begins, since an ion passes on only part of its energy, and that has to be turned outwards.", "check_against_measurements": "Three thresholds in r²SCAN were checked against electron-beam damage. A threshold's largest part is the energy to free an atom, which was checked by 24 elements' cohesive energies, without zero-point or spin–orbit terms. In r²SCAN those are a mean of 0.36 eV (6%) off, and the differences between elements 0.51 eV (25%), of which 94% have the right sign. The three thresholds meet the marks that were set beforehand, and those differences miss theirs, of 20%. Neither check has a surface of this sort, so it's unchecked.", "slab": "Hf₂₈Br₁₂H₆O₅₃, over 119 Å². The slab was cut from a glass that the learned potential PET-MAD-S 1.6 quenched from the melt, and that r²SCAN+rVV10 relaxed to zero stress. Its lower part is held, and carries three split water molecules. That potential placed the water, and annealed the slab, and r²SCAN+rVV10 then chose among several forms. Of the surface before its modification: This is one patch of 1.2 nm² of one glass, whose sites differ from each other and from other patches'. The modified layer is the lowest, in r²SCAN+rVV10 in our DFT code, of those that learned potentials proposed after 10,237 trial structures. A plasma leaves a layer that is less ordered, and often thicker. Its lattice is r²SCAN+rVV10's, from our DFT code. Its free atoms were relaxed in r²SCAN in VASP, to a largest force of 0.04 eV/Å.", "threshold_in_r²SCAN": {"no_threshold": "The search was stopped unfinished, for want of computing time. A kick of 20.8 eV took the Hf off, as HfBr₃. The threshold may be much lower."}, "the_kicked_atoms": {"about": "In r²SCAN, before the kick. Bonds are judged by distance, up to 1.25 times the covalent radii's sum, but none is counted between a compound's cations, and only one for an H on a non-metal. Bader's charges scatter by about 0.1 e between like atoms.", "kicked_mass_Da": 178.5, "depth_of_the_Hf_under_the_highest_atom_Å": 5.02, "bonds_to_the_rest_Å": {"Hf–O": [1.96, 1.99, 2.01], "Hf–Br": [2.72, 2.73, 2.78]}, "in_the_way": "Going straight, a kicked Hf would pass 2.08 Å from Br 91. They're 2.74 Å apart at rest, and their covalent radii sum to 2.95. That atom is carried off too.", "Bader_charges_e": {"the_kicked_Hf": 2.45, "mean_of_the_atoms_that_hold_it": {"Br": -0.6, "O": -1.28}}, "the_slab's_gap_on_these_k_points_eV": 3.29}, "frozen_removal_energy": {"about": "The energy to take the kicked atoms far away with every atom frozen, theirs and the slab's, as single points on the r²SCAN structure. The slab and the free atoms are each neutral, and each the lowest that a few starting spins led to. The other methods start from r²SCAN's electronic states, and only rVV10 has long-range dispersion. Nothing relaxes, so it's more than a desorption energy.", "eV": {"r²SCAN": 21.47, "r²SCAN+rVV10": 21.79, "PBEsol": 21.26, "RPBE": 19.09, "HSE06": 21.69}, "the_methods": "agree that it costs energy", "spread_eV": 2.7, "spread_%_of_r²SCAN's": 12.6, "moments_in_r²SCAN_μB": {"free Hf": 2, "the slab that is left": 4.0}}, "trials_in_r²SCAN": [{"kick_eV": 20.8, "outcome": "HfBr₃ leaves", "after_fs": 416, "steps_calculated": 145, "highest_rise_Å": 7.96, "kinetic_energy_along_the_normal_eV": 6.26, "binding_that_remains_eV": 0.16, "spare_eV": 5.94, "gained_by_changes_of_spin_state_eV": 0.03, "drift_of_the_total_energy_%_of_the_kick": 1.2}, {"kick_eV": 30.36, "outcome": "HfBr₃ leaves", "after_fs": 309, "steps_calculated": 131, "highest_rise_Å": 8.0, "kinetic_energy_along_the_normal_eV": 10.49, "binding_that_remains_eV": 0.18, "spare_eV": 10.15, "gained_by_changes_of_spin_state_eV": 0.05, "drift_of_the_total_energy_%_of_the_kick": 0.8}], "the_slowest_flight_that_left": {"about": "In r²SCAN, after the kick of 20.8 eV. The rise, the kinetic energy and the pull are along the normal, for the centre of mass of the kicked atoms with any ligands that hung on them, less any that have broken away. Their moment is that within the PAW spheres, which hold only part of it.", "columns": ["fs", "rise_Å", "kinetic_energy_eV", "the_cell's_potential_energy_eV", "pull_back_eV_per_Å", "moment_μB"], "rows": [[12.74, 0.59, 17.94, 2.69, 8.23, 0.0], [23.47, 1.03, 13.75, 6.17, 9.98, 0.0], [38.7, 1.56, 9.35, 8.34, 5.79, 0.0], [53.39, 2.0, 7.57, 8.66, 2.83, 0.0], [74.39, 2.58, 6.45, 10.39, 1.73, 0.48], [92.39, 3.04, 5.55, 11.6, 2.2, 0.51], [113.39, 3.53, 4.47, 11.91, 2.03, 0.48], [137.39, 4.03, 3.67, 11.34, 1.2, 0.36], [164.39, 4.54, 3.11, 10.27, 0.44, 0.18], [188.38, 5.0, 4.21, 12.45, -4.51, 0.0], [212.38, 5.55, 4.74, 10.63, 3.34, 0.18], [236.38, 6.02, 2.46, 11.84, 5.17, 0.31], [275.38, 6.51, 1.06, 11.73, 0.71, 0.29], [326.38, 7.01, 1.04, 11.67, -0.8, 0.28], [377.31, 7.52, 0.91, 12.05, -1.02, 0.5]], "hardest_pull_eV_per_Å": 9.98, "at_a_rise_of_Å": 1.03, "as_HfBr₃_comes_clear": {"angle_from_the_normal_deg": 8, "kinetic_energy_of_its_sideways_motion_eV": 0.11, "kinetic_energy_of_its_rotation_and_vibration_eV": 1.45, "kinetic_energy_of_the_slab_eV": 1.47, "largest_move_of_an_atom_of_the_slab_Å": 1.48}}, "tests_of_the_method": {"The frozen removal energy in r²SCAN on a shifted 2×2 mesh": {"eV": 21.53, "difference_eV": 0.06, "difference_%": 0.3}}, "structure": {"about": "In Å, with atoms counted from 0.", "cell": [[11.045, 0.0, 0.0], [-0.301, 10.819, 0.0], [0.0, 0.0, 28.9]], "symbols": ["O", "O", "O", "Hf", "Hf", "O", "O", "O", "Hf", "O", "Hf", "Hf", "O", "O", "O", "O", "O", "Hf", "O", "Hf", "Hf", "O", "O", "O", "O", "O", "O", "Hf", "O", "O", "Hf", "O", "Hf", "Hf", "O", "Hf", "O", "O", "O", "Hf", "O", "H", "H", "O", "H", "H", "O", "H", "H", "O", "Hf", "O", "O", "O", "O", "O", "Hf", "Hf", "O", "O", "Hf", "O", "O", "Hf", "O", "O", "O", "O", "Hf", "O", "Hf", "O", "Hf", "O", "O", "O", "O", "Hf", "Hf", "Hf", "O", "O", "Hf", "O", "Hf", "O", "Br", "Br", "Br", "Br", "Br", "Br", "Br", "Br", "Hf", "Br", "Br", "Br", "Br"], "positions": [[4.261, 1.958, 4.916], [9.528, 8.735, 4.066], [10.165, 4.413, 4.75], [1.026, 4.792, 4.981], [-0.088, 9.996, 4.558], [4.146, 7.474, 2.655], [6.901, 8.256, 4.61], [1.971, 3.436, 3.627], [3.057, 7.979, 4.209], [5.046, 4.194, 6.951], [2.333, 1.742, 4.914], [5.618, 2.347, 6.356], [9.872, 0.572, 5.287], [7.57, 2.533, 5.751], [1.544, 9.102, 3.87], [0.983, 5.385, 6.872], [2.018, 6.307, 4.3], [8.725, 8.243, 5.782], [9.403, 6.454, 6.39], [8.717, 4.309, 6.109], [5.617, 9.168, 6.042], [10.53, 9.066, 6.431], [4.279, 2.08, 8.061], [5.564, 0.263, 6.567], [1.72, 0.124, 5.932], [3.958, 7.954, 6.117], [6.887, 7.56, 6.973], [8.797, 1.012, 6.78], [7.66, 9.826, 6.836], [9.74, 2.813, 7.216], [-0.152, 6.857, 7.828], [7.726, 4.499, 7.956], [0.732, 10.249, 7.7], [0.517, 3.438, 7.92], [1.548, 3.061, 6.13], [6.206, 5.764, 7.69], [1.466, 8.172, 7.661], [6.846, 1.814, 8.203], [5.192, 9.052, 8.168], [3.387, 7.977, 8.179], [6.962, 5.309, 5.578], [6.879, 6.044, 4.958], [6.892, 8.544, 3.691], [1.034, 0.885, 3.479], [0.503, 1.544, 3.021], [2.618, 3.776, 3.006], [4.565, 9.685, 4.312], [4.377, 10.627, 4.22], [3.936, 6.808, 2.0], [4.194, 6.144, 8.358], [4.076, 3.956, 8.811], [9.406, 8.003, 8.71], [10.002, 0.218, 8.186], [10.345, 5.046, 8.681], [5.87, 4.433, 9.602], [2.766, 10.197, 8.558], [5.091, 0.28, 8.648], [7.423, 8.822, 8.763], [0.985, 1.502, 8.379], [3.831, 2.962, 10.69], [7.423, 3.12, 9.568], [-0.065, 3.11, 10.19], [0.361, 6.898, 10.004], [-1.799, 4.888, 15.403], [6.858, 7.0, 9.506], [0.337, 9.952, 9.731], [4.296, 0.277, 10.583], [6.45, 10.431, 9.674], [10.727, 1.048, 9.942], [8.336, 4.556, 10.75], [10.315, 5.135, 10.656], [8.793, 1.635, 10.295], [2.184, 10.068, 10.713], [2.107, 4.016, 9.15], [6.374, 1.946, 10.972], [8.577, 9.633, 10.348], [2.944, 8.162, 10.223], [10.181, 8.474, 10.694], [7.425, 11.079, 11.286], [4.666, 1.637, 11.947], [1.573, 1.181, 11.01], [1.148, 5.063, 11.538], [1.867, 3.193, 11.068], [0.914, 8.671, 11.765], [1.949, 6.96, 11.581], [-1.871, 6.813, 11.4], [4.397, 5.912, 11.778], [2.948, 2.979, 13.57], [7.663, 3.841, 16.969], [9.831, 10.812, 12.645], [6.634, 8.556, 12.492], [6.643, 0.993, 13.724], [3.423, -0.487, 13.242], [1.882, 6.876, 14.108], [7.226, 6.164, 11.254], [-4.066, 5.095, 13.742], [9.277, 7.336, 15.513], [-0.915, 3.629, 13.306], [0.253, 4.364, 16.658]], "held_atoms": [0, 1, 2, 3, 4, 5, 6, 7, 8, 9, 10, 11, 12, 13, 14, 15, 16, 17, 18, 19, 20, 21, 22, 23, 24, 25, 26, 27, 28, 29, 30, 31, 32, 33, 34, 35, 36, 37, 38, 39, 40, 41, 42, 43, 44, 45, 46, 47, 48], "kicked_atoms": [79], "direction_of_the_kick": [0, 0, 1], "moves_of_over_0.2_Å_by_the_end_of_the_trial_at_20.8_eV": {"O 54": [0.23, 0.09, 0.2], "O 59": [0.01, 0.22, 0.18], "Hf 60": [0.12, -0.18, 0.11], "Hf 63": [0.0, 0.32, 0.33], "O 66": [0.07, -0.2, 0.03], "O 69": [0.18, -0.25, 0.08], "O 71": [0.14, -0.16, -0.13], "O 74": [0.34, 0.02, 0.18], "O 75": [-0.27, -0.36, 0.29], "Hf 79": [0.06, -0.88, 7.96], "O 85": [-0.1, -0.14, -0.12], "Br 86": [0.05, 0.22, 0.33], "Br 87": [1.72, 0.63, 6.41], "Br 88": [-0.26, 1.41, 0.35], "Br 90": [-0.5, 1.23, 0.66], "Br 91": [0.53, -0.83, 7.61], "Br 92": [-0.45, -0.52, 6.76], "Br 93": [0.28, 0.19, 0.06], "Hf 94": [-0.04, -0.38, -0.2], "Br 95": [0.21, 0.0, 0.09], "Br 96": [0.37, 0.3, -0.23], "Br 97": [0.24, 0.24, 0.51], "Br 98": [-0.26, 0.06, 0.56]}}, "run_times": ["r²SCAN relaxation in VASP (99 atoms): 1,670 s on 16 vCPUs (AMD EPYC).", "single point in VASP (r²SCAN), 6 runs (95 to 99 atoms): 228 to 3,659 s each on 16 vCPUs (AMD EPYC, Intel Xeon).", "single points of a free atom or molecule in VASP, in several spin states (r²SCAN), 3 runs (1 to 4 atoms): 170 to 712 s each on 16 vCPUs (AMD EPYC, Intel Xeon).", "a leg of a r²SCAN trajectory in VASP, 23 runs (99 atoms): 3,428 to 6,301 s each on 16 vCPUs (AMD EPYC, Intel Xeon).", "single points in VASP (r²SCAN, r²SCAN+rVV10, PBEsol, RPBE), 2 runs (98 to 99 atoms): 489 to 926 s each on 16 vCPUs (AMD EPYC).", "single points of a free atom or molecule in VASP, in several spin states (r²SCAN, r²SCAN+rVV10, PBEsol, RPBE) (1 atoms): 642 s on 16 vCPUs (AMD EPYC).", "r²SCAN single point in VASP, with Bader's charges by critic2 (99 atoms): 262 s on 16 vCPUs (Intel Xeon).", "single points in VASP (r²SCAN, HSE06), 2 runs (98 to 99 atoms): 1,149 to 2,899 s each on 16 vCPUs (Intel Xeon).", "single points of a free atom or molecule in VASP, in several spin states (r²SCAN, HSE06) (1 atoms): 798 s on 16 vCPUs (Intel Xeon)."]}